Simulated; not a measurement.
{"formula": "BaMn2Bi2", "space_group": "I4/mmm", "property": "surface energy and band edges", "of": {"face": "(1 0 3)", "termination": "Mn, with Bi at 0.48 Å beneath it as cut"}, "method": {"name": "r²SCAN+rVV10 on a slab, with HSE06 for the band edges that are marked so", "program": "dft", "known_error": "Magnets with a gap are untested, and on ten faces of other crystals ionisation energies were on average 0.8 eV too low in r²SCAN and 0.4 eV off in HSE06, and up to 1.7 and 1.1 too low."}, "notes": ["The slab was started in the crystal's magnetic order, and no other was tried at the face.", "The moments are sizes, for each element's outermost atoms, however deep those lie. Each is within a sphere whose radius is about 0.4 of its atom's shortest bond, so a change in that bond at the face changes the value by that alone.", "The slab's atoms weren't shaken in DFT, so any distortion that orders the orbitals at the face may have been missed. In our tests with a U on six faces whose ions have a choice of orbitals, shaking lowered two surface energies, by 12 and 23%.", "The slab is bare and stoichiometric. A learned potential (PET-OMat) chose its cut and starting positions, from which r²SCAN+rVV10 relaxed it, with its middle held. A reconstruction may have been missed.", "The remaining notes are on the crystal's structure and ground state.", "The ground state's two gaps alone don't show whether spin–orbit coupling has inverted the bands.", "Without spin–orbit coupling, the gap in r²SCAN+rVV10 of a compound of Pb, Bi or Po can be far wider than the real one, as it is in PbTe and Bi₂Te₃.", "With spin–orbit coupling a gap in r²SCAN+rVV10 is usually too narrow, unless the bands are inverted, so it needn't be nearer the real one than the gap without.", "r²SCAN+rVV10 can choose the wrong magnetic order, or give one to a crystal that really has none."], "caution": "Some of these results are doubtful; see the notes after them.", "structure": {"cell": {"a": 4.479, "c": 14.611}, "sites": [["Ba", "2a", 0, 0, 0], ["Mn", "4d", 0, 0.5, 0.25], ["Bi", "4e", 0, 0, 0.3679]], "relaxed_in": "r²SCAN+rVV10", "starting_structure": "a calculated one from the Materials Project", "slab": {"atoms": 30, "thickness_A": 19.8, "surface_cell": {"a": 4.48, "b": 10.17, "gamma": 102.7}}}, "values": {"surface_energy_J_per_m2": 0.58, "ionisation_energy_eV": 3.81, "electron_affinity_eV": 3.39, "ionisation_energy_hse06_eV": 3.89, "electron_affinity_hse06_eV": 3.21, "gap_at_face_eV": 0.42, "tensile_surface_stress_averaged_over_directions_N_per_m": 0.5, "outer_atoms_move_out_from_slab_middle_A": {"Mn": -0.36}, "moment_within_spheres_of_topmost_atoms_μB": {"Mn": 4.3}, "their_moment_within_spheres_in_the_crystal_μB": {"Mn": 4.25}}, "ground_state": {"method": "r²SCAN+rVV10", "program": "dft", "energy_above_hull_meV_per_atom": 0, "magnetic_order": "antiferromagnetic"}, "notes_on_the_results": {"notes": ["The cut breaks 9.0 Ba–Bi (3.71 Å) and 4.5 Mn–Bi (2.83 Å) bonds per nm², besides 4.5 Mn–Mn (3.17 Å) contacts, for the two new faces together.", "The values leave out spin–orbit coupling, which takes the crystal's gap from 0.42 to 0.20 eV, and can move both band edges. If it inverts the bands, the real face may have states that cross the gap."]}, "run_times": {"this_property": ["The learned potential PET-OMat, first guess at the structure, which DFT may not use (5 atoms): 10 s on 4 vCPUs (AMD EPYC).", "The learned potential PET-OMat, screening and relaxations of candidate slabs, 3 runs (at most 96 atoms): from 40 s (1 face) to 2.6 min (13 faces) on 16 vCPUs, summing to 4.0 min.", "r²SCAN+rVV10 relaxation in a fixed cell, 8 runs (spin-polarised, cell with vacuum): from 37 s (20 atoms, 16 k-points, 6 steps) to 4.0 min (60 atoms, 9 k-points, 6 steps) on 16 vCPUs (AMD EPYC), summing to 12 min.", "r²SCAN+rVV10 single point, 13 runs (spin-polarised): from 11 s (10 atoms, 5×5×5 k-mesh) to 3.4 min (60 atoms, 16 k-points, cell with vacuum) on 16 vCPUs (AMD EPYC), summing to 12 min.", "r²SCAN+rVV10 single point, 3 runs (spin-polarised): from 40 s (5 atoms, 224 k-points) to 41 s (20 atoms, 9 k-points, cell with vacuum) on 4 vCPUs (AMD EPYC), summing to 2.0 min.", "r²SCAN+rVV10 single point with band energies, 4 runs (spin-polarised, cell with vacuum): from 69 s (30 atoms, 25 k-points, bands at 16 k-points) to 8.9 min (60 atoms, 16 k-points, bands at 20 k-points) on 16 vCPUs (AMD EPYC), summing to 15 min.", "r²SCAN+rVV10 single point with band energies, 2 runs (5 atoms, bands at 1 k-point, spin-polarised): 10 s (75 k-points) and 14 s (147 k-points) on 4 vCPUs (AMD EPYC).", "HSE06 single point with band energies (5 atoms, 75 k-points, bands at 6 k-points, spin-polarised): 34 s on 16 vCPUs (AMD EPYC).", "HSE06 single point (5 atoms, 75 k-points, spin-polarised): 37 s on 16 vCPUs (AMD EPYC).", "HSE06 single point, 4 runs (spin-polarised, cell with vacuum): from 2.0 min (20 atoms, 9 k-points) to 6.4 min (40 atoms, 6 k-points) on 16 vCPUs (AMD EPYC), summing to 14 min.", "Together these used 16 vCPU-hours.", "These runs were for 4 cuts of its faces together."]}}